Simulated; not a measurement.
{"formula": "ScGaTe3", "space_group": "Pnma", "property": "large polarons", "method": {"name": "r²SCAN+rVV10, by Fröhlich's model and Feynman's solution of it, from the band masses, the Born charges and the vibrations at Γ, with the response to a field in r²SCAN", "program": "dft", "known_error": "In our tests on six simple semiconductors and halides, the electrons' coupling lay within 20% of the value that follows from measurements in five (listed by Devreese, arXiv:cond-mat/0004497) and was half of it in CuCl (whose measured phonon we took from memory), and holes, edges of d or f bands and compounds of Pb, Bi or Po weren't tested."}, "notes": ["Spin–orbit coupling is left out. Where an edge is made of the levels of Te, other than s levels, it can change that carrier's mass severalfold, and the other values change with the mass.", "Masses are in electron masses, at the polar phonons' energy from each band edge, and α is the Fröhlich coupling. The model leaves out short-range forces, which can trap a carrier whatever its α.", "Here k is in the reciprocal vectors of the cell that is given.", "The remaining notes are on the crystal's structure and ground state.", "Without spin–orbit coupling, a narrow gap in r²SCAN+rVV10 of a compound of Sb, Te, Hg or Tl can be too wide as well as too narrow.", "With spin–orbit coupling a gap in r²SCAN+rVV10 is usually too narrow, so it needn't be nearer the real one than the gap without."], "caution": "Some of these results are doubtful; see the notes after them.", "structure": {"cell": {"a": 11.172, "b": 4.126, "c": 13.683}, "sites": [["Sc", "4c", 0.1053, 0.25, 0.1196], ["Ga", "4c", 0.2724, 0.25, 0.7938], ["Te", "4c", 0.0811, 0.25, 0.9031], ["Te", "4c", 0.0866, 0.25, 0.3337], ["Te", "4c", 0.2138, 0.25, 0.6093]], "relaxed_in": "r²SCAN+rVV10", "starting_structure": "a guess, made by putting other elements into another crystal's structure, and relaxing or resizing it with learned potentials"}, "values": {"electron_frohlich_coupling": 0.513, "electron_polaron_binding_meV": 14, "electron_polaron_mass_m_e": 0.45, "hole_frohlich_coupling": 0.555, "hole_polaron_binding_meV": 15, "hole_polaron_mass_m_e": 0.42, "mean_longitudinal_polar_phonon_meV": 27}, "ground_state": {"method": "r²SCAN+rVV10", "program": "dft", "energy_above_hull_meV_per_atom": 0, "magnetic_order": "none"}, "notes_on_the_results": {"notes": ["ε∞ is 9.21 and ε₀ is 13.5, and 1/ε∞ − 1/ε₀, as a mean over directions, is 0.0342. The longitudinal polar modes that screen most lie between 27 and 32 meV.", "Electrons, at Γ: the conductivity mass is 0.41, and α uses ⟨√m⟩² = 0.45, over 2 bands. Summed over the polar modes, α is 0.51, and with a mean phonon of 27 meV the length √(ħ/2mω) is 17.6 Å. The polaron is bound by 14.0 meV, and its mass is 0.45. With the band's anisotropy, the coupling is taken to add to the polaron's mass as α = 0.59 would in a round band. By direction and band, the masses run from about 0.22 to 1.3 or more, so one mass stands for them only roughly. Another valley at a point near k = (0, 0.49, 0), 0.06 eV further from the gap, is left out.", "Holes, at Γ: the conductivity mass is 0.36, and α uses ⟨√m⟩² = 0.55. Summed over the polar modes, α is 0.55, and with a mean phonon of 27 meV the length √(ħ/2mω) is 16.0 Å. The polaron is bound by 15.1 meV, and its mass is 0.42. With the band's anisotropy, the coupling is taken to add to the polaron's mass as α = 0.89 would in a round band. By direction and band, the masses run from about 0.14 to 2.8 or more, so one mass stands for them only roughly.", "The lowest vibration at Γ, at 19 cm⁻¹, is too near zero to tell whether the crystal would distort.", "With so narrow a calculated gap, ε∞ and a light band's mass can be far off, and the polarons' values with them.", "The remaining notes are on the crystal's structure and ground state.", "The ground state's band edges weren't searched for again with spin–orbit coupling, so its gap with that may be too wide."]}, "run_times": {"this_property": ["r²SCAN+rVV10 finite-difference Γ-point phonons with their ground state (20 atoms, 40 k-points): 5.1 min on 16 vCPUs (Intel Xeon).", "r²SCAN DFPT permittivity and Born charges with their ground state (20 atoms, 40 k-points, 260-point k-mesh for the density and further k-points of its own for the field's response): 20 min on 16 vCPUs (Intel Xeon).", "r²SCAN+rVV10 single point with band energies, 4 runs (20 atoms, 40 k-points): from 10 s (bands at 4 k-points) to 41 s (bands at 56 k-points) on 16 vCPUs (Intel Xeon), summing to 83 s.", "Together these used 7.2 vCPU-hours."]}}